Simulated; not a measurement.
{"formula": "LaPt2SbAs", "space_group": "P4/nmm", "property": "electric field gradients and quadrupole couplings", "method": {"name": "r²SCAN", "program": "dft", "known_error": "In our tests on 74 crystals, 83 quadrupole couplings of various elements lay typically 10% from the measured ones, and within 25% four times in five, though small ones can be far off."}, "notes": ["The gradients are for atoms at rest. Vzz is the tensor's principal value of largest size. A coupling is the size of eQVzz/h, for the isotope's tabulated quadrupole moment Q (Stone, IAEA, INDC(NDS)-0833, 2021). A site's number counts its element's sites in the structure's order.", "Spin–orbit coupling is left out, which can move the gradients at and beside Pt and Sb. In our tests it moved some heavy elements' by next to nothing, and Bi's in Bi₂Se₃ by over half."], "caution": "Some of these results are doubtful; see the notes after them.", "structure": {"origin_choice": 2, "cell": {"a": 4.619, "c": 10.025}, "sites": [["La", "2c", 0.25, 0.25, 0.2588], ["Pt", "2a", 0.75, 0.25, 0], ["Pt", "2c", 0.25, 0.25, 0.6038], ["Sb", "2c", 0.25, 0.25, 0.866], ["As", "2b", 0.75, 0.25, 0.5]], "relaxed_in": "r²SCAN", "starting_structure": "a calculated one from the Open Quantum Materials Database"}, "values": {"sites": {"La": {"Vzz_1e21_V_per_m2": -4.2, "asymmetry": 0.0, "isotope": "139La", "quadrupole_coupling_size_MHz": 20.9, "highest_NQR_line_MHz": 4.48}, "Pt1": {"Vzz_1e21_V_per_m2": null}, "Pt2": {"Vzz_1e21_V_per_m2": null}, "Sb": {"Vzz_1e21_V_per_m2": 0.74, "asymmetry": 0.0, "isotope": "121Sb", "quadrupole_coupling_size_MHz": 9.67, "highest_NQR_line_MHz": 2.9}, "As": {"Vzz_1e21_V_per_m2": -5.43, "asymmetry": 0.0, "Vzz_axis": "along c", "isotope": "75As", "quadrupole_coupling_size_MHz": 40.8, "highest_NQR_line_MHz": 20.4}}}, "ground_state": {"method": "r²SCAN", "program": "dft", "energy_above_hull_meV_per_atom": 42, "magnetic_order": "none"}, "notes_on_the_results": {"notes": ["In 10²¹ V/m², Vzz comes out as −9.01 (asymmetry 0.00) at Pt1 and −3.61 (asymmetry 0.00) at Pt2. That isn't given as a value, since it's what is left of large parts that cancel, on which our codes have disagreed.", "By Löwdin's projections, As's p orbital along the axis of Vzz holds 1.26 electrons, and the two across it 1.15 each on average. These counts move charge from anions to cations, so they compare only between sites with like neighbours, and to about 0.03 electron. In our tests an imbalance of under 0.2 electron followed the gradient poorly.", "At La and Sb, a coarser mesh of k-points may change the gradient by up to a quarter, or by 0.04 × 10²¹ V/m² where it is small."]}, "run_times": {"this_property": ["r²SCAN single point with electric field gradients, 2 runs (10 atoms): 13 s (968 k-points) and 19 s (1,800 k-points) on 16 vCPUs (AMD EPYC).", "r²SCAN single point (10 atoms, 432 k-points): 33 s on 4 vCPUs (AMD EPYC).", "Together these used 11 vCPU-minutes."]}}